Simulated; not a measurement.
{"formula": "AgAlTeS", "space_group": "Cc", "property": "surface energy and band edges", "of": {"face": "(0 1 0)", "termination": "Ag, with Te at 0.15 Å beneath it as cut"}, "method": {"name": "r²SCAN+rVV10 on a slab, with HSE06 for the band edges that are marked so", "program": "dft", "known_error": "In our tests on ten faces, ionisation energies were on average 0.4 eV off in HSE06 and 0.8 in r²SCAN, and up to 1.1 and 1.7 too low (MgO), and seven faces' affinities 0.3 and 0.4 eV off on average, and up to 0.9 and 1.2; the surface energy is untested."}, "notes": ["The cut breaks 4.2 Ag–S (2.55 Å) and 4.2 Al–Te (2.60 Å) bonds per nm², for the two new faces together.", "The slab is bare and stoichiometric. A learned potential (PET-OMat) chose its cut and starting positions, from which r²SCAN+rVV10 relaxed it, with its middle held. A reconstruction may have been missed.", "The values leave out spin–orbit coupling.", "The remaining notes are on the crystal's structure and ground state.", "r²SCAN+rVV10 puts Cu's and Ag's filled d levels too high, so such a compound's gap is typically 0.6 to 1.1 eV too narrow, and can close."], "values": {"surface_energy_J_per_m2": 0.49, "ionisation_energy_eV": 5.69, "electron_affinity_eV": 3.75, "ionisation_energy_hse06_eV": 6.03, "electron_affinity_hse06_eV": 3.6, "gap_at_face_eV": 1.94, "tensile_surface_stress_averaged_over_directions_N_per_m": 0.7, "outer_atoms_move_out_from_slab_middle_A": {"Ag": -0.71}}, "structure": {"cell": {"a": 8.503, "b": 8.535, "c": 6.848, "beta": 125.71}, "sites": [["Ag", "4a", 0, 0.1505, 0], ["Al", "4a", 0.0387, 0.3913, 0.498], ["Te", "4a", 0.1625, 0.1333, 0.746], ["S", "4a", 0.1348, 0.3997, 0.2505]], "relaxed_in": "r²SCAN+rVV10", "starting_structure": "a calculated one from the Open Quantum Materials Database", "slab": {"atoms": 40, "thickness_A": 21.3, "surface_cell": {"a": 6.85, "b": 7.16, "gamma": 105.3}}}, "ground_state": {"method": "r²SCAN+rVV10", "program": "dft", "energy_above_hull_meV_per_atom": 61, "magnetic_order": "none"}, "run_times": {"this_property": ["The learned potential PET-OMat, first guess at the structure, which DFT may not use (8 atoms): 9 s on 4 vCPUs (AMD EPYC).", "The learned potential PET-OMat, screening and relaxations of candidate slabs, 3 runs (at most 128 atoms): from 68 s (1 face) to 5.5 min (13 faces) on 16 vCPUs (AMD EPYC), summing to 8.1 min.", "r²SCAN+rVV10 relaxation in a fixed cell, 10 runs (9 k-points, cell with vacuum): from 19 s (24 atoms, 5 steps) to 47 s (32 atoms, 6 steps) on 16 vCPUs (AMD EPYC), summing to 4.7 min.", "r²SCAN+rVV10 single point, 9 runs: from 10 s (8 atoms, 54 k-points) to 33 s (24 atoms, 9 k-points, cell with vacuum) on 4 vCPUs (AMD EPYC), summing to 2.9 min.", "r²SCAN+rVV10 single point, 13 runs (cell with vacuum): from 14 s (24 atoms, 12 k-points) to 24 s (32 atoms, 12 k-points) on 16 vCPUs (AMD EPYC), summing to 4.2 min.", "r²SCAN+rVV10 single point with band energies, 5 runs (bands at 20 k-points, cell with vacuum): from 43 s to 86 s (both of those: 32 atoms, 12 k-points) on 16 vCPUs, summing to 4.8 min.", "r²SCAN+rVV10 single point with band energies, 2 runs (8 atoms, bands at 1 k-point): 7 s (36 k-points) and 11 s (48 k-points) on 4 vCPUs (AMD EPYC).", "HSE06 single point with band energies (8 atoms, 48 k-points, bands at 2 k-points): 21 s on 16 vCPUs (AMD EPYC).", "HSE06 single point, 5 runs (24 atoms, 4 k-points, cell with vacuum): 25 to 40 s each on 16 vCPUs (AMD EPYC), summing to 2.5 min.", "Together these used 6.8 vCPU-hours.", "These runs were for 5 cuts of its faces together."]}}